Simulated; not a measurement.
{"formula": "BiSbTeO6", "space_group": "P-31c", "property": "elastic stiffness", "method": {"name": "r²SCAN, from the stresses under strains of about 1% with the atoms relaxed, at 0 K", "program": "dft", "known_error": "In our tests of r²SCAN on semiconductors and insulators without moments, the bulk modulus was typically 6% from the measured one (167 crystals), and the shear modulus 4%, mostly too high (57)."}, "notes": ["The constants are the independent ones, in Voigt's notation, with x along a and y in the plane of a and b.", "The first three moduli are a polycrystal's, as Hill's means of Reuss's and Voigt's bounds, and they give the sound speeds and the Debye temperature. The hydrostatic bulk modulus is a single crystal's, in the limit of zero pressure. The minimum conductivity is Cahill's estimate of what vibrations alone would carry in the same solid fully disordered, at high temperature, and isn't the crystal's.", "An elastically stable crystal can still have unstable vibrations.", "The values leave out spin–orbit coupling.", "The remaining notes are on the crystal's structure and ground state.", "The gap in r²SCAN is typically 20 to 30% too narrow, by our tests.", "With spin–orbit coupling a gap in r²SCAN is usually too narrow, so it needn't be nearer the real one than the gap without."], "values": {"bulk_modulus_GPa": 130, "shear_modulus_GPa": 37.3, "young_modulus_GPa": 102, "poisson_ratio": 0.37, "elastically_stable": true, "elastic_constants_GPa": {"C11": 209, "C12": 162, "C13": 94.4, "C33": 132, "C44": 57.6, "C15": -2.3}, "density_g_per_cm3": 7.09, "hydrostatic_bulk_modulus_GPa": 121, "bulk_modulus_bounds_GPa": [121, 139], "shear_modulus_bounds_GPa": [33.6, 40.9], "universal_anisotropy_index": 1.2, "bulk_over_shear_modulus": 3.49, "young_moduli_along_x_y_z_GPa": [77.0, 77.0, 84.1], "linear_compressibilities_along_x_y_z_per_TPa": [1.21, 1.21, 5.84], "longitudinal_sound_speed_km_per_s": 5.03, "transverse_sound_speed_km_per_s": 2.29, "mean_sound_speed_km_per_s": 2.58, "debye_temperature_K": 316, "minimum_lattice_thermal_conductivity_W_per_m_K": 0.9}, "structure": {"cell": {"a": 5.536, "c": 9.78}, "sites": [["Bi", "2b", 0, 0, 0], ["Sb", "2c", "1/3", "2/3", 0.25], ["Te", "2d", "2/3", "1/3", 0.25], ["O", "12i", 0.0256, 0.3723, 0.1377]], "relaxed_in": "r²SCAN", "starting_structure": "a calculated one from the Alexandria database"}, "ground_state": {"method": "r²SCAN", "program": "dft", "energy_above_hull_meV_per_atom": 169, "magnetic_order": "none"}, "run_times": {"this_property": ["r²SCAN relaxation in a fixed cell for the elastic constants, 5 runs (18 atoms, 75 k-points): from 7 s (3 steps) to 21 s (7 steps) on 16 vCPUs (AMD EPYC), summing to 81 s."]}}